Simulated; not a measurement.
{"molecule": "RhCl3", "what": "How rhodium trichloride ionises, takes up an electron and breaks into ions, in the gas", "formula": "Cl3Rh", "about": "Each species is calculated as one molecule in vacuum, in its lowest form found. Molecules are chosen to fill series, and some have never been made.", "series": ["The ions of MCl3, in the gas", "The ions of RhCl2X, in the gas", "The ions of RhX3, in the gas", "The ions of RhH₃₋ₙClₙ, in the gas", "The ions of RhMe₃₋ₙClₙ, in the gas", "The ions of RhF₃₋ₙClₙ, in the gas", "The ions of RhClₙ, in the gas", "The ions of RhCl₃₋ₙBrₙ, in the gas", "The ions of RhCl₃₋ₙ(NH2)ₙ, in the gas", "The ions of RhCl₃₋ₙ(OH)ₙ, in the gas", "Ions by the loss of Cl from MCl3, in the gas", "Ions by the loss of Cl from RhCl2X, in the gas", "Ions by the loss of X from RhCl2X, in the gas", "Ions by the loss of X from RhX3, in the gas", "Ions by the loss of Cl from RhH₃₋ₙClₙ, in the gas", "Ions by the loss of Cl from RhF₃₋ₙClₙ, in the gas", "Ions by the loss of Cl from RhClₙ, in the gas", "Ions by the loss of Cl from RhCl₃₋ₙBrₙ, in the gas"], "method": {"program": "PySCF 2.15.1, with density fitting. Our own code converges most of its orbitals, by direct minimisation, moves the atoms, and does some of its sums in a faster order.", "structures": "Relaxed in ωB97X-D3(BJ) and def2-TZVP (def2-SVP on C and H past 12 atoms), with core potentials beyond Kr, and with diffuse s and p functions for an anion. Differences of its forces gave the harmonic vibrations. Hirshfeld's charges and spins rest on spherical, spin-restricted Hartree–Fock atoms in their ground configurations, with fractional fillings.", "search": "A neutral's shapes, conformers and spins were searched with the learned potential OrbMol-v2, and then with DFT. Each ion was relaxed in its likely spins, first in def2-SVP, from the neutral's structure, from forms that the potential proposed and, with up to 8 atoms, from stretched and bent ones. It's the lowest form that any start reached, even if its bonds changed. Other isomers weren't searched for, and may lie lower.", "energies": "Differences of single points on those structures, with all electrons and scalar relativity (X2C), in x2c-TZVPPall with diffuse s, p and d functions (on H, x2c-TZVPall with a diffuse s). Each electronic state is the lowest found in ωB97X-D3(BJ), and the other methods start from it. Open shells are unrestricted, and so is a singlet where that was found to lower it. The main method is ωB97M-V, whose VV10 term is added after convergence, and B2GP-PLYP is a double hybrid. Each species has the spin that is lowest in ωB97M-V, unless all three other functionals put another lower. PBE0, and r²SCAN more so, tend to spread a hole or an extra electron too widely, which makes such ions too stable. An anion counts only if it holds its electron, in ωB97M-V and at its own structure, since the energy of one that doesn't depends on the basis.", "CCSD(T)": "On BHandHLYP's determinant of the same state, in x2c-QZVPPall with diffuse s to f functions (on H, x2c-TZVPPall with diffuse s and p). The empty orbitals are cut to the natural ones with fillings over about 10⁻⁴, and MP2 adds the rest. The valence is correlated, with the outer core of groups 1 to 12 and the filled d shell of groups 13 and 14. It isn't extrapolated to a complete basis.", "shared_terms": "Every method's value includes the same spin–orbit shift, from two-component X2C with Boettger's screening, in a split-valence basis, with 30% exact and 70% non-collinear Slater exchange, whose spin part is scaled where a transition metal's spin would otherwise change. In tests that scaling itself lowered a state by up to 0.14 eV (2% of an ionisation energy), and which states had it isn't recorded. The shift can also miss much of a degenerate level's lowering, which matters most in small radicals of heavy metals. Adiabatic values and thresholds are for 0 K, with the same unscaled zero-point energies. Vertical ones have none. An affinity is positive where the anion lies below the neutral.", "neutrals_whose_search_was_refined_in_PBE0-D3(BJ)_in_dft": ["RhCl3", "RhCl2"]}, "checks_against_measurements": ["On 24 measured vertical ionisation energies of transition metals' compounds (d⁰ and d¹⁰ halides and oxides, metallocenes and two carbonyls), ωB97M-V is off by a mean of 0.22 eV (2.3%), which passes the limit of 5% that was set beforehand, as do its trends. It had no case like this one, so this counts as unchecked.", "On 23 measured adiabatic ionisation energies of transition metals' compounds (small oxides, carbonyls, Cp compounds and three monofluorides), ωB97M-V is off by a mean of 0.22 eV (2.9%), which passes the limit of 5% that was set beforehand, as do its trends. It had no case like this one, so this counts as unchecked.", "On 36 measured adiabatic electron affinities of transition metals' compounds (mostly oxides and carbonyls, with only two halides), ωB97M-V is off by a mean of 0.20 eV (9.8%), which passes the limit of 12% that was set beforehand, as do its trends. It had no case like this one, so this counts as unchecked.", "On 14 measured vertical detachment energies (two thirds of them of metal halides' closed-shell anions), ωB97M-V is off by a mean of 0.13 eV (2.7%), but that is too few to judge. It gave no value for 1 more. Its mean signed error is -2.0%, and its largest is 0.22 eV. Its differences between related molecules are 17% off, and 5 of the 5 that are clearly not zero have the right sign. The other methods' mean errors are PBE0-D3(BJ) 11.1% on 14, r²SCAN-D4 15.0% on 14, B2GP-PLYP-D3(BJ) 5.4% on 14, CCSD(T) 1.2% on 14.", "On 16 measured thresholds of dissociative ionisation (of halomethanes, three hydrides and three carbonyls), ωB97M-V is off by a mean of 0.25 eV (2.1%), which passes the limit of 3% that was set beforehand, as do its trends. It had no case like this one, so this counts as unchecked.", "Vertical affinities and the other thresholds have no check of their own."], "check_of_the_search": "120 of these molecules, of up to 25 atoms, were drawn at random and calculated again from other starts, with twice the search. Of 63 main-group ones, 59 kept their ionisation energies and adiabatic affinity within 0.05 eV (about 0.5% of an ionisation energy), and in 1 a value changed by over 0.2 eV or only one search found the ion. Of 57 with a transition metal, 54 kept their ionisation energies and adiabatic affinity within 0.05 eV (about 0.5% of an ionisation energy), and in none a value changed by over 0.2 eV or only one search found the ion.", "check_in_a_second_code": "Psi4 1.11 repeated ωB97M-V's single points for 56 small molecules drawn at random, from its own first guess and with no search for the electronic state. Of 99 adiabatic ionisation energies and affinities, 88 agree within 0.02 eV (about 0.2% of an ionisation energy, or 1% of an affinity), and 9 differ by over 0.1 eV. In 8 of those Psi4's total energies are the higher, as they would be if it stopped in a higher state. The median difference is 0.3 meV. ", "doubts": ["Some of these results are doubtful; see the notes after them."], "ionisation": {"vertical_ionisation_energy": {"eV": {"ωB97M-V": 10.26, "PBE0-D3(BJ)": 9.96, "r²SCAN-D4": 9.66, "B2GP-PLYP-D3(BJ)": 10.32, "CCSD(T)": 10.03}, "agreement": "They agree on its sign, and span 0.66 eV (6% of ωB97M-V's).", "of_which_eV": {"spin–orbit": -0.07}}, "adiabatic_ionisation_energy": {"eV": {"ωB97M-V": 10.31, "PBE0-D3(BJ)": 9.81, "r²SCAN-D4": 9.42, "B2GP-PLYP-D3(BJ)": 9.77, "CCSD(T)": 10.01}, "agreement": "They agree on its sign, and span 0.89 eV (9% of ωB97M-V's).", "of_which_eV": {"zero-point": 0.01, "spin–orbit": 0.01}}, "the_ion's_relaxation_from_the_neutral's_structure_in_ωB97M-V_eV": -0.03, "the_orbital_that_is_emptied_in_ωB97M-V": {"percent_on": {"Rh 4d": 54, "Cl 3p": 45}, "rms_radius_Å": 1.7, "without_that_electron_it_is_a": "doublet"}}, "attachment": {"vertical_electron_affinity": {"eV": {"ωB97M-V": 3.11, "PBE0-D3(BJ)": 3.04, "r²SCAN-D4": 2.89, "B2GP-PLYP-D3(BJ)": 2.84, "CCSD(T)": 2.99}, "agreement": "They agree on its sign, and span 0.27 eV (9% of ωB97M-V's).", "of_which_eV": {"spin–orbit": 0.02}}, "adiabatic_electron_affinity": {"eV": {"ωB97M-V": 4.24, "PBE0-D3(BJ)": 4.12, "r²SCAN-D4": 3.94, "B2GP-PLYP-D3(BJ)": 3.95, "CCSD(T)": 4.14}, "agreement": "They agree on its sign, and span 0.30 eV (7% of ωB97M-V's).", "of_which_eV": {"zero-point": 0.03, "spin–orbit": 0.05}}, "anion's_vertical_detachment_energy": {"eV": {"ωB97M-V": 4.94, "PBE0-D3(BJ)": 4.58, "r²SCAN-D4": 4.15, "B2GP-PLYP-D3(BJ)": 4.66, "CCSD(T)": 4.74}, "agreement": "They agree on its sign, and span 0.79 eV (16% of ωB97M-V's).", "of_which_eV": {"spin–orbit": 0.05}}, "the_ion's_relaxation_from_the_neutral's_structure_in_ωB97M-V_eV": -1.07, "the_extra_electron's_orbital_in_the_relaxed_anion_in_ωB97M-V": {"percent_on": {"Rh 4d": 74, "Cl 3p": 25}, "rms_radius_Å": 1.5, "without_that_electron_it_is_a": "quintet"}}, "breaking": {"a_threshold_is": "The least energy that an electron has to bring, for two parts at rest in their lowest forms. An ion can appear later than that, since no barrier or rate of breaking is calculated, and attachment happens only at the molecule's resonances, which aren't calculated either. A negative threshold means that the step gives out energy. To break a bond into neutrals or an ion pair, an electron usually has to excite the molecule first, which can take several eV more than the energy given. Only the breaks that are listed were calculated, and another, such as one within a ligand or the loss of H2 or HX, may need less.", "breaks": [{"parts": [{"species": "RhCl2", "name": "rhodium dichloride", "spins": {"RhCl2": "quartet", "RhCl2⁺": "quintet", "RhCl2⁻": "triplet"}, "in_ωB97M-V_eV": {"adiabatic ionisation energy": 10.34, "adiabatic electron affinity": 3.38}}, {"species": "Cl", "name": "chlorine atom", "spins": {"Cl": "doublet", "Cl⁺": "triplet", "Cl⁻": "singlet"}, "in_ωB97M-V_eV": {"adiabatic ionisation energy": 12.99, "adiabatic electron affinity": 3.59}}], "thresholds": [{"bond dissociation energy at 0 K": "RhCl3 → RhCl2 + Cl", "eV": {"ωB97M-V": 1.94, "PBE0-D3(BJ)": 2.0, "r²SCAN-D4": 2.32, "B2GP-PLYP-D3(BJ)": 2.24, "CCSD(T)": 2.06}, "agreement": "They agree on its sign, and span 0.38 eV (20% of ωB97M-V's).", "of_which_eV": {"zero-point": -0.04, "spin–orbit": -0.04}}, {"dissociative ionisation": "e⁻ + RhCl3 → RhCl2⁺ + Cl + 2 e⁻", "eV": {"ωB97M-V": 12.28, "PBE0-D3(BJ)": 12.0, "r²SCAN-D4": 11.99, "B2GP-PLYP-D3(BJ)": 12.15, "CCSD(T)": 12.19}, "agreement": "They agree on its sign, and span 0.29 eV (2% of ωB97M-V's).", "of_which_eV": {"zero-point": -0.04, "spin–orbit": -0.08}, "dissociation_energy_of_RhCl3⁺_into_these_in_ωB97M-V_eV": 1.97}, {"dissociative ionisation": "e⁻ + RhCl3 → RhCl2 + Cl⁺ + 2 e⁻", "eV": {"ωB97M-V": 14.93, "PBE0-D3(BJ)": 14.98, "r²SCAN-D4": 15.34, "B2GP-PLYP-D3(BJ)": 15.13, "CCSD(T)": 14.97}, "agreement": "They agree on its sign, and span 0.41 eV (3% of ωB97M-V's).", "of_which_eV": {"zero-point": -0.04, "spin–orbit": -0.01}, "dissociation_energy_of_RhCl3⁺_into_these_in_ωB97M-V_eV": 4.62}, {"dissociative attachment": "e⁻ + RhCl3 → RhCl2⁻ + Cl", "eV": {"ωB97M-V": -1.44, "PBE0-D3(BJ)": -1.17, "r²SCAN-D4": -0.87, "B2GP-PLYP-D3(BJ)": -1.22, "CCSD(T)": -1.32}, "agreement": "They agree on its sign, and span 0.57 eV (40% of ωB97M-V's).", "of_which_eV": {"zero-point": -0.05, "spin–orbit": -0.06}, "dissociation_energy_of_RhCl3⁻_into_these_in_ωB97M-V_eV": 2.8}, {"dissociative attachment": "e⁻ + RhCl3 → RhCl2 + Cl⁻", "eV": {"ωB97M-V": -1.65, "PBE0-D3(BJ)": -1.52, "r²SCAN-D4": -1.26, "B2GP-PLYP-D3(BJ)": -1.27, "CCSD(T)": -1.46}, "agreement": "They agree on its sign, and span 0.39 eV (24% of ωB97M-V's).", "of_which_eV": {"zero-point": -0.04, "spin–orbit": 0.0}, "dissociation_energy_of_RhCl3⁻_into_these_in_ωB97M-V_eV": 2.59}, {"ion pair": "e⁻ + RhCl3 → RhCl2⁺ + Cl⁻ + e⁻", "eV": {"ωB97M-V": 8.69, "PBE0-D3(BJ)": 8.48, "r²SCAN-D4": 8.42, "B2GP-PLYP-D3(BJ)": 8.64, "CCSD(T)": 8.66}, "agreement": "They agree on its sign, and span 0.27 eV (3% of ωB97M-V's).", "of_which_eV": {"zero-point": -0.04, "spin–orbit": -0.04}}]}], "notes": ["In ωB97M-V the lowest dissociative ionisation here is e⁻ + RhCl3 → RhCl2⁺ + Cl + 2 e⁻, at 12.28 eV. It's the lowest in the other methods too.", "In ωB97M-V the lowest dissociative attachment here is e⁻ + RhCl3 → RhCl2 + Cl⁻, at -1.65 eV. It's the lowest in the other methods too."]}, "structures": [{"species": "RhCl3", "spin": "singlet", "spins_relaxed": ["singlet", "triplet", "quintet"], "electronic_energies_of_other_low_spins_over_this_one_eV": {"triplet": {"ωB97M-V": 0.06, "PBE0-D3(BJ)": -0.14, "r²SCAN-D4": -0.24, "B2GP-PLYP-D3(BJ)": 0.16}, "quintet": {"ωB97M-V": 0.41, "PBE0-D3(BJ)": 0.16, "r²SCAN-D4": -0.02, "B2GP-PLYP-D3(BJ)": 0.4}}, "in_ωB97X-D3(BJ)": {"parts": [{"part": "Rh", "count": 1, "Hirshfeld_charge_e": 0.47}, {"part": "Cl", "count": 3, "distances_Å": {"Rh–Cl": 2.157}, "Hirshfeld_charge_e": -0.16}], "angles_degrees": {"Cl–Rh–Cl": [104, 105]}, "zero_point_energy_eV": 0.1, "harmonic_wavenumbers_cm⁻¹": "96 97 103 426 444 444", "atoms_Å": "Rh 0.000 0.000 0.000; Cl 0.448 -2.058 -0.466; Cl -1.993 0.304 -0.767; Cl 1.266 1.141 -1.322"}}, {"species": "RhCl3⁺", "spin": "quartet", "⟨S²⟩_in_ωB97M-V": 3.77, "spins_relaxed": ["doublet", "quartet", "sextet"], "electronic_energies_of_other_low_spins_over_this_one_eV": {"doublet": {"ωB97M-V": -0.04, "PBE0-D3(BJ)": 0.16, "r²SCAN-D4": 0.28, "B2GP-PLYP-D3(BJ)": 0.19}}, "starts_relaxed": {"by the learned potential": 54, "by DFT": 22}, "in_ωB97X-D3(BJ)": {"parts": [{"part": "Rh", "count": 1, "Hirshfeld_charge_e": 0.67, "Hirshfeld_spin": 1.67}, {"part": "Cl", "count": 2, "distances_Å": {"Rh–Cl": 2.127}, "Hirshfeld_charge_e": 0.08, "Hirshfeld_spin": 0.44}, {"part": "Cl", "count": 1, "distances_Å": {"Rh–Cl": 2.094}, "Hirshfeld_charge_e": 0.17, "Hirshfeld_spin": 0.46}], "angles_degrees": {"Cl–Rh–Cl": [105, 150]}, "zero_point_energy_eV": 0.107, "harmonic_wavenumbers_cm⁻¹": "92 108 119 433 477 499", "atoms_Å": "Rh 0.000 0.000 0.000; Cl -1.471 0.140 -1.529; Cl 0.807 -1.004 1.692; Cl 1.260 1.645 -0.305"}}, {"species": "RhCl3⁻", "spin": "quartet", "⟨S²⟩_in_ωB97M-V": 3.75, "spins_relaxed": ["doublet", "quartet"], "electronic_energies_of_other_low_spins_over_this_one_eV": {"doublet": {"ωB97M-V": 0.05, "PBE0-D3(BJ)": 0.12, "r²SCAN-D4": 0.09, "B2GP-PLYP-D3(BJ)": 0.08}}, "starts_relaxed": {"by the learned potential": 36, "by DFT": 14}, "in_ωB97X-D3(BJ)": {"parts": [{"part": "Rh", "count": 1, "Hirshfeld_charge_e": 0.36, "Hirshfeld_spin": 2.41}, {"part": "Cl", "count": 3, "distances_Å": {"Rh–Cl": 2.342}, "Hirshfeld_charge_e": -0.45, "Hirshfeld_spin": 0.2}], "angles_degrees": {"Cl–Rh–Cl": [120]}, "zero_point_energy_eV": 0.072, "harmonic_wavenumbers_cm⁻¹": "73 73 82 296 318 318", "atoms_Å": "Rh 0.000 0.000 0.000; Cl 0.643 -2.193 0.512; Cl -2.248 0.630 0.186; Cl 1.599 1.557 -0.711"}}], "notes_on_the_results": {"doubts": ["The methods disagree on the spin of RhCl3: the triplet is lower in PBE0-D3(BJ) and r²SCAN-D4, by up to 0.24 eV. The relaxed RhCl3 is taken as the singlet in every method.", "The methods disagree on the spin of RhCl3: the quintet is lower in r²SCAN-D4, by up to 0.02 eV. The relaxed RhCl3 is taken as the singlet in every method.", "The methods disagree on the spin of RhCl3⁺: the doublet is lower in ωB97M-V, by up to 0.04 eV. The relaxed RhCl3⁺ is taken as the quartet in every method.", "The doublet of RhCl3⁻ lies too close to its quartet to be sure of its spin.", "The methods disagree on the spin of RhCl2⁺: the triplet is lower in ωB97M-V, by up to 0.05 eV. The relaxed RhCl2⁺ is taken as the quintet in every method.", "In the reference determinant of B2GP-PLYP-D3(BJ), RhCl3⁺ at the neutral's structure is a mixture of spins (⟨S²⟩ is 1.07, against 0.75 for a pure doublet), which makes B2GP-PLYP-D3(BJ) less sure.", "In B2GP-PLYP-D3(BJ), RhCl3⁺ at the neutral's structure slid away from the electronic state that it started in.", "In the reference determinant of CCSD(T), RhCl3⁻ at the neutral's structure is a mixture of spins (⟨S²⟩ is 1.03, against 0.75 for a pure doublet), which makes CCSD(T) and B2GP-PLYP-D3(BJ) less sure.", "The lowest state of RhCl3 at the anion's structure differs from the anion's by more than one electron's orbital, so a spectrum's first strong band may be another's."]}, "run_times": ["ωB97X-D3(BJ) relaxations of a neutral species, with its vibrations, and its single points in four functionals and with spin–orbit coupling, and its ions at that structure, its Hartree–Fock orbitals and its dipole in small fields, in PySCF, 3 runs (1 to 4 atoms): 20 to 1,106 s each on 4 vCPUs (AMD EPYC).", "CCSD(T) in a quadruple-zeta basis, in PySCF, 6 runs (4 atoms): 240 to 1,527 s each on 16 vCPUs (AMD EPYC, Intel Xeon).", "search over the ions' shapes, conformers and spins, with the learned potential OrbMol-v2, 2 runs (3 to 4 atoms): 24 to 26 s each on 4 vCPUs (AMD EPYC).", "ωB97X-D3(BJ) relaxations of a cation, with its vibrations, and its single points in four functionals and with spin–orbit coupling, in PySCF, 3 runs (1 to 4 atoms): 14 to 1,801 s each on 4 vCPUs (AMD EPYC).", "ωB97X-D3(BJ) relaxations of an anion, with its vibrations, and its single points in four functionals and with spin–orbit coupling, in PySCF, 3 runs (1 to 4 atoms): 13 to 1,910 s each on 4 vCPUs (AMD EPYC).", "CCSD(T) in a quadruple-zeta basis, in PySCF, 6 runs (3 atoms): 376 to 671 s each on 8 vCPUs (AMD EPYC, Intel Xeon).", "CCSD(T) in a quadruple-zeta basis, in PySCF, 3 runs (1 atoms): 6 to 10 s each on 4 vCPUs (AMD EPYC)."]}